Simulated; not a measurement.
{"formula": "YScCF2", "space_group": "P3m1", "property": "band gap", "method": {"name": "HSE06, without phonons or spin–orbit coupling, but for the values that name the coupling", "program": "dft", "known_error": "In our tests on 150 semiconductors to which it gave 1 to 4 eV, HSE06 missed the measured gap by 0.3 eV on average, and was up to about 1 eV too narrow in ionic ones."}, "notes": ["HSE06's band edges were sought on its k-mesh, at points where the ground state's bands lie at or near their edges, and where its own levels pointed to a narrower gap. So a place that symmetry doesn't fix is usually taken from those bands, and is only rough.", "Coordinates of k are in the reciprocal axes of the conventional cell."], "structure": {"cell": {"a": 3.522, "c": 6.194}, "sites": [["Y", "1a", 0, 0, 0], ["Sc", "1b", "1/3", "2/3", 0.4204], ["C", "1c", "2/3", "1/3", 0.2208], ["F", "1a", 0, 0, 0.5801], ["F", "1b", "1/3", "2/3", 0.8148]], "relaxed_in": "r²SCAN", "starting_structure": "a calculated one from the Open Quantum Materials Database"}, "values": {"band_gap_eV": 1.98, "gap_type": "indirect", "valence_top_at": "near k = (0, 0.04, 0.26)", "conduction_bottom_at": "M", "least_direct_gap_eV": 2.32, "least_direct_gap_at": "M", "band_gap_with_spin_orbit_eV": 1.98}, "ground_state": {"method": "r²SCAN", "program": "dft", "energy_above_hull_meV_per_atom": 61, "band_gap_eV": 1.41, "magnetic_order": "none"}, "notes_on_the_results": {"notes": ["Spin–orbit coupling doesn't change the gap in r²SCAN on this structure, and so is taken not to change HSE06's."]}, "run_times": {"this_property": ["HSE06 single point with band energies (5 atoms, 243 k-points, bands at 4 k-points): 15 s on 16 vCPUs (AMD EPYC).", "r²SCAN+SOC single point with band energies (5 atoms, 196 k-points, with a search for the band edges over many further k-points): 8 s on 16 vCPUs (AMD EPYC).", "Together these used 6.1 vCPU-minutes.", "Of these, the runs added for a study of the band edges with spin–orbit coupling (methods run: r²SCAN+SOC) used 2.1 vCPU-minutes.", "A calculation may also rest on runs that weren't added for it."]}}